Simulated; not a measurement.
{"formula": "Nb", "space_group": "P6_3/mmc", "property": "Bader charges", "method": {"name": "r²SCAN, with Bader's analysis of the density", "program": "our DFT code", "known_error": "In our tests on over 100 crystals, our DFT code's and VASP's mean charges of an element differed by 0.01 e in the median, and by about 0.3 e at most, in perchlorates, where our DFT code's match a calculation with all the electrons."}, "notes": ["Sites are numbered by element in the order of the structure's list, and are given only where an element's atoms differ by 0.05 e or more.", "A Bader charge is not an oxidation state: in a salt it's usually smaller, and in an alloy it also counts how the atoms share the space.", "Our own script averages the atoms' charges, and gives any maximum of the density on a bond between two like atoms of a non-metal or metalloid to those atoms.", "Electrons between the atoms, as in an electride, count as an atom's unless the density has a maximum there."], "caution": "The crystal's structure or ground state is in some doubt; see the notes after the results.", "structure": {"cell": {"a": 5.477, "c": 8.65}, "sites": [["Nb", "2a", 0, 0, 0], ["Nb", "4f", "1/3", "2/3", 0.062], ["Nb", "6h", 0.8292, 0.6584, 0.25]], "relaxed_in": "r²SCAN", "starting_structure": "a calculated one from the Alexandria database"}, "values": {"mean_charges_e": {"Nb": 0.0}, "charges_of_unlike_sites_e": {"Nb1": -0.33, "Nb2": 0.5, "Nb3": -0.22}, "mean_basin_volumes_Å3": {"Nb": 18.7}}, "ground_state": {"method": "r²SCAN", "program": "our DFT code", "energy_above_hull_meV_per_atom": 143, "magnetic_order": "none"}, "notes_on_the_results": {"notes": ["The remaining notes are on the crystal's structure and ground state.", "Another structure of this formula, a measured one (COD 9008546) in space group Im-3m, lies 143 meV per atom below the crystal."]}, "run_times": {"this_property": ["Our DFT code, r²SCAN single point with Bader charges (12 atoms, 486 k-points): 28 s on 4 vCPUs (AMD EPYC)."]}}